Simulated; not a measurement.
{"formula": "Ba2PtGa", "space_group": "R3m", "property": "relaxed structure and formation energy", "method": {"name": "r²SCAN+rVV10", "program": "our DFT code", "known_error": "On layered crystals in our tests, it missed measured formation enthalpies by 0.08 eV per atom and volumes by 1.9% on average."}, "notes": ["A learned potential took the relaxation's first steps, and DFT finished it. No distortion of lower symmetry was looked for, except any that an order of spins or orbitals brings, so the crystal may be unstable against one.", "The values with spin–orbit coupling rest on a further run, with no atom moved and the spins started along c. All the others leave it out. In our tests on six compounds, our DFT code and VASP differed by 0.01 eV per atom on average in the coupling's effect on the formation energy.", "The hull is built from a list of measured and predicted phases of these elements, in the same method. Most of those were relaxed by a learned potential and then loosely by DFT, which in a few left the potential's cell as it was.", "In our tests the cohesive energies of 22 transition metals missed by 0.4 eV per atom on average, and a compound carries its elements' errors in proportion.", "The states at the Fermi level are averaged over about 0.1 eV.", "A label such as Ba1 counts that element's sites, in the structure's order.", "No start had opposed spins.", "The formation energy is relative to bcc Ba, fcc Pt and α-Ga.", "Our list of phases has no other structure of this formula, so none was compared."], "caution": "Some of these results are doubtful; see the notes after them.", "values": {"formation_energy_eV_per_atom": -0.681, "energy_above_hull_meV_per_atom": 28, "cohesive_energy_eV_per_atom": 4.08, "band_gap_eV": 0.0, "states_at_fermi_level_per_eV_per_atom": 0.8, "unenhanced_sommerfeld_coefficient_mJ_per_K2_per_mol_of_atoms": 1.88, "density_g_per_cm3": 6.0, "volume_Å3_per_atom": 37.35, "magnetic_order": "ferromagnetic", "kind_of_order_is_decided_in_this_method": false, "net_moment_μB_per_formula_unit": 0.77, "formation_energy_with_spin_orbit_eV_per_atom": -0.666, "band_gap_with_spin_orbit_eV": 0.0, "states_at_fermi_level_with_spin_orbit_per_eV_per_atom": 0.85, "dimensions_of_bonding": 2, "is_polar": true, "nearest_neighbours_Å": {"Pt–Ga": 2.59, "Ba–Ga": 3.34, "Ba–Pt": 3.34}, "neighbours": {"Ba1": "3 Ga at 3.34 Å and 3 Pt at 3.35 Å", "Ba2": "3 Pt at 3.34 Å and 3 Ga at 3.35 Å", "Pt": "3 Ga at 2.59 Å and 6 Ba (3 at 3.34 and 3 at 3.35 Å)", "Ga": "3 Pt at 2.59 Å and 6 Ba (3 at 3.34 and 3 at 3.35 Å)"}, "lowest_mixture_of_other_formulas": [{"formula": "Ba2Pt", "space_group": "R-3m", "share_of_atoms": 0.375, "formation_energy_eV_per_atom": -0.668, "structure_is_from": "Alexandria"}, {"formula": "BaPtGa", "space_group": "P2_13", "share_of_atoms": 0.375, "formation_energy_eV_per_atom": -0.892, "structure_is_from": "OQMD"}, {"formula": "BaGa", "space_group": "P-1", "share_of_atoms": 0.25, "formation_energy_eV_per_atom": -0.496, "structure_is_by_analogy": true}], "energy_above_that_mixture_meV_per_atom": 28}, "structure": {"cell": {"a": 4.483, "c": 25.751}, "sites": [["Ba", "3a", 0, 0, 0], ["Ba", "3a", 0, 0, 0.1649], ["Pt", "3a", 0, 0, 0.4162], ["Ga", "3a", 0, 0, 0.749]], "relaxed_in": "r²SCAN+rVV10", "before_relaxation": {"source": "a calculated one from the Alexandria database", "space_group": "R3m", "cell": {"a": 4.531, "c": 26.05}, "sites": [["Ba", "3a", 0, 0, 0], ["Ba", "3a", 0, 0, 0.1659], ["Pt", "3a", 0, 0, 0.4162], ["Ga", "3a", 0, 0, 0.7495]]}}, "notes_on_the_results": {"notes": ["A first run with spin–orbit coupling lost most or all of the spin moments, or their order. So the values with the coupling are from a repeat by direct minimisation, which ended with a free energy 2.5 meV per atom lower.", "The strongest bonds, judged by their lengths, form layers, and the shortest contact between those is Ba–Ba at 5.05 Å.", "The relaxed crystal is itself among the listed phases, one from Alexandria.", "DFT often gives a metal weak moments that the real one lacks, so this one's may not be real."]}, "run_times": {"relaxation_and_ground_state": ["The learned potential PET-MAD, first guess at the structure, which DFT may not use (4 atoms): 13 s on 4 vCPUs (AMD EPYC).", "Our DFT code, r²SCAN+rVV10 single point, 4 runs (4 atoms): from 7 s (392 k-points, light settings) to 91 s (392 k-points, spin-polarised, light settings) on 4 vCPUs (Intel Xeon), summing to 3.2 min.", "Our DFT code, r²SCAN+rVV10 relaxation, 3 runs (4 atoms): from 96 s (1,728 k-points, 6 steps) to 3.5 min (338 k-points, spin-polarised, 6 steps) on 16 vCPUs (Intel Xeon), summing to 7.9 min.", "Our DFT code, r²SCAN+rVV10 single point with band energies (4 atoms, 1,728 k-points, bands at 156 k-points, spin-polarised): 62 s on 16 vCPUs (Intel Xeon).", "Our DFT code, r²SCAN+rVV10 single point with density of states (4 atoms, 1,323 k-points, spin-polarised): 65 s on 16 vCPUs (Intel Xeon).", "Our DFT code, r²SCAN+rVV10+SOC single point with density of states, 2 runs (4 atoms, 1,323 k-points): 6.8 to 23 min each on 16 vCPUs (Intel Xeon).", "Our DFT code, r²SCAN+rVV10+SOC single point with density of states (4 atoms, 1,323 k-points): 24 min on 4 vCPUs (Intel Xeon).", "Together these used 13 vCPU-hours."]}}